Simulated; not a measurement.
{"step": "Si2H6* → SiH3SiH2* + H*", "covered_by": "N(CH3)2*, 5 in the cell, or 4.0 a nm²", "face": "tetragonal MoSi₂(112)", "about": "Part of a network of reactions for the thermal atomic layer deposition of MoSi2 on itself. The slab was cut from the crystal at rev-vdW-DF2's lattice (a = 3.215, c = 7.867 Å), and is 8.3 Å thick, with its lowest 57% of atoms held and Si outermost. In rev-vdW-DF2 it had the lowest surface energy of 19 endings of 9 low-index faces that aren't polar, each in its smallest cell, at chemical potentials midway between those of the film's equilibria with its two neighbouring solids. In rev-vdW-DF2's tests of this slab with Cl, CO and an adatom, a finer k-mesh than the energies' moved an energy of adsorption by up to 0.02 eV (1.8%), a wider cell (where the site was the same) by 0.03 eV (2.3%), and more held layers by 0.09 eV (7.4%), where the percentages are of those energies' mean size. Its outer atoms shift off their symmetric places, in patterns that lie within 0.02 eV a cell of one another. The film is taken to be this form of the crystal, though it may grow in another, or be amorphous.", "method": "Plane-wave PAW DFT in our DFT code. rev-vdW-DF2 made the structures and vibrations, from starts that learned potentials proposed, and r²SCAN+rVV10, optB88-vdW and RPBE are single points on those structures. optB88-vdW is close kin to rev-vdW-DF2, so their agreement shows little. RPBE has no dispersion, so it binds large fragments too weakly, to the slab and to each other. A star marks what is adsorbed. Energies are electronic, with no zero-point energy unless they say so. PET-MAD ran with D3 dispersion. The slab is Mo24Si60, with its lowest 48 atoms held, in a cell of 1.24 nm² by 30 Å, with a dipole correction. Its k-mesh is 2×2 shifted for structures and 3×3 for energies, which are extrapolated from a Gaussian smearing of 0.2 eV. Each energy had a search for lower electronic states. rev-vdW-DF2's also tested for a magnet, and the other methods have spin only where it found one. In a bond or a structure the slab's atoms are marked (s) and the layer's (l), and z is from the slab's highest atom under the layer alone. Atoms count as bonded within 1.22 times the sum of their covalent radii plus 0.1 Å, and hollows of different stacking aren't told apart. Wavenumbers are with the slab held still, so by the reduced mass the stretch of a bond to one of its atoms is too low, by up to about half where that atom is much the lighter. The layer is held still too, so the stretch of a heavy atom's bond to one of its light atoms can be several times too low. The layer's copies are spectators, and whatever the equation names is added to them. Every structure has that same count, which stay whole on the slab but are arranged anew, and its energy is taken against the layer alone, as its own search arranged it, which needn't be the lowest way. What is added can squeeze the spectators into the rest of a small cell, which can cost more than on a wide face at this coverage. Only a metal atom that is added, bare or in a complex, may bond to spectators, and not if one of its ligands is their like. Any other bond to one counts as another species, and so as another step. Whether such a layer would form, or last at a process's temperature, isn't tested here. Each reactant and product is at its lowest found, in a cell of its own with the whole layer. But Si2H6* was sought by landing the free molecule, so a lower form may lie behind a barrier. A path may pass through such a form, and the values still count from the given one.", "the_layer_alone_in_rev-vdW-DF2": {"copies_by_their_bonds": {"N to 1 Si": 5}}, "search": "The learned potential PET-MAD began 18 scans and 40 guesses with the bonds half made, tried tops in 144 further arrangements of the spectators, and refined the lowest. DFT tried 2 of its lowest paths, and a lower one may exist. Moves between sites, of the spectators too, are taken to be faster than the step.", "known_errors": ["Against 15 barriers of small molecules on Ru, Rh, Ir and NiAl, derived from measurements (three are those of functionals that match molecular beams, one of them RPBE), the mean absolute error was 0.41 eV (46% of the mean size) in rev-vdW-DF2, 0.50 (55%) in r²SCAN+rVV10, 0.35 (39%) in optB88-vdW and 0.16 (18%) in RPBE. On average rev-vdW-DF2 put the 7 from the gas 0.56 eV (77%) too low, the 5 splittings on the surface 0.29 eV (31%) too low and the 3 recombinations 0.28 eV (22%) too high. In rev-vdW-DF2, 29 differences between them of over 0.2 eV (0.87 on average) were 58% off, and 86% had the right sign. So rev-vdW-DF2 missed our pass mark (0.2 eV and 25%, with differences under 50% off and 85% right in sign). RPBE met it. Trends between faces are barely tested. No measured case had a halogen, a precursor or a large ligand, or was on Mo or a silicide.", "That check is of clean faces. Among spectators only two values were checked, water's binding among O on Ru and CO's barrier to burning among O on Rh (with 0.44 of a layer, against the measured 0.5), and the mean absolute error was 0.18 eV (20% of the mean size) in rev-vdW-DF2, 0.33 (37%) in r²SCAN+rVV10, 0.18 (21%) in optB88-vdW and 0.27 (30%) in RPBE. These are too few for a pass.", "A lower arrangement may exist. A fragment that is no step's reactant has seldom had such a start.", "Of 161 random states and tops on covered faces, a search twice as long from another seed found one lower by over 0.1 eV for 29 (18%), by 1.12 eV at most, and only a higher one for 25. It found one for 1 of the 2 that had none.", "In 14 random cases with no spin in the narrower cells, VASP's r²SCAN+rVV10 gave the saddles' heights over their two ends within 0.008 eV of this program's on average (1.0% of their mean size), and 0.04 eV at worst."], "outcome": "The top is a saddle that was converged on DFT's forces, with a negative curvature along its mode. DFT relaxations from its two sides gave the structures before and after it. Those could stop at 0.05 eV/Å, so either may be a shelf and no true minimum. The saddle's mode hardly changes the reacting Si–H distance, so it's mainly another motion, such as a turn, a slide or an approach to the slab.", "top_above_the_reactants_eV": {"covered": {"rev-vdW-DF2": 1.03, "r²SCAN+rVV10": 0.99, "optB88-vdW": 1.1, "RPBE": 2.01, "range": "1.02 eV, 80% of their mean size (0.11 eV without RPBE)"}, "clean": {"rev-vdW-DF2": 0.42, "r²SCAN+rVV10": 0.43, "optB88-vdW": 0.5, "RPBE": 0.47}}, "top_above_the_free_molecule_eV": {"covered": {"rev-vdW-DF2": 0.69, "r²SCAN+rVV10": 0.63, "optB88-vdW": 0.64, "RPBE": 2.24, "range": "1.61 eV, 153% of their mean size (0.06 eV without RPBE)", "signs": "agree"}, "clean": {"rev-vdW-DF2": 0.03, "r²SCAN+rVV10": 0.05, "optB88-vdW": 0.03, "RPBE": 0.68}}, "top_above_the_products_eV": {"covered": {"rev-vdW-DF2": 1.45, "r²SCAN+rVV10": 1.47, "optB88-vdW": 1.52, "RPBE": 1.8, "range": "0.35 eV, 22% of their mean size (0.07 eV without RPBE)"}, "clean": {"rev-vdW-DF2": 1.57, "r²SCAN+rVV10": 1.76, "optB88-vdW": 1.64, "RPBE": 1.64}}, "reaction_energy_eV": {"covered": {"rev-vdW-DF2": -0.42, "r²SCAN+rVV10": -0.49, "optB88-vdW": -0.42, "RPBE": 0.21, "range": "0.70 eV, 182% of their mean size (0.07 eV without RPBE)", "signs": "differ, but only by RPBE's"}, "clean": {"rev-vdW-DF2": -1.16, "r²SCAN+rVV10": -1.33, "optB88-vdW": -1.14, "RPBE": -1.17}}, "rise_of_the_top_from_the_clean_face_eV": {"rev-vdW-DF2": 0.67, "r²SCAN+rVV10": 0.59, "optB88-vdW": 0.6, "RPBE": 1.56, "range": "0.97 eV, 113% of their mean size (0.08 eV without RPBE)", "signs": "agree"}, "rates": {"about": "By transition-state theory, at kT/h over the highest in free energy of the top and the two sides, with no tunnelling, diffusion or count of equivalent paths. Where two fragments meet, a constant is per site, and is to be multiplied by both coverages. The adsorbate's atoms vibrate harmonically on a rigid slab, with imaginary modes and those under 50 cm⁻¹ raised to that, which understates the entropy of what is loosely bound. They leave out the layer's own vibrations and the entropy of its arrangements.", "°C": [200, 300, 400], "forward": {"rev-vdW-DF2_zero_point_change_to_the_top_eV": 0.0, "rev-vdW-DF2_prefactor_over_the_top_at_300_°C_per_s": "6.6e+10", "log10_rate_constant_per_s": {"rev-vdW-DF2": [-0.2, 1.7, 3.0], "r²SCAN+rVV10": [0.3, 2.1, 3.4], "optB88-vdW": [-0.9, 1.1, 2.5], "RPBE": [-10.6, -6.9, -4.3], "range": [10.9, 9.0, 7.7], "range_without_RPBE": [1.2, 1.0, 0.9]}}, "backward": {"rev-vdW-DF2_zero_point_change_to_the_top_eV": 0.0, "rev-vdW-DF2_prefactor_over_the_top_at_300_°C_per_s": "2.5e+12", "log10_rate_constant_per_s": {"rev-vdW-DF2": [-3.1, -0.4, 1.5], "r²SCAN+rVV10": [-3.4, -0.6, 1.3], "optB88-vdW": [-3.8, -1.0, 1.0], "RPBE": [-6.8, -3.4, -1.1], "range": [3.7, 3.0, 2.6], "range_without_RPBE": [0.7, 0.6, 0.5]}}, "from_the_gas": {"about": "Of an ideal gas that is trapped at every collision, and then either leaves or takes this step, on 15 sites a nm². It assumes a free way to where the path begins, which may be a ready hole in the layer, so the real chance may be orders of magnitude lower.", "collisions_per_site_and_s_at_10_Pa": [10000.0, 9300.0, 8600.0], "log10_chance_per_collision_if_the_way_in_is_free": {"rev-vdW-DF2": [-12.4, -11.0, -9.9], "r²SCAN+rVV10": [-11.8, -10.4, -9.4], "optB88-vdW": [-11.8, -10.5, -9.5], "RPBE": [-28.8, -24.5, -21.4], "range": [17.0, 14.1, 12.0], "range_without_RPBE": [0.6, 0.6, 0.5]}}}, "in_rev-vdW-DF2": {"apart": {"Si2H6*": "it lies clear of the slab", "H*": "H to 1 Si", "SiH3SiH2*": "Si to 1 Si"}, "along_the_path": {"before": {"eV_against_the_top_on_the_structures_mesh": -0.74, "parting_Si1–H4_Å": 1.49, "bonded": "it lies clear of the slab"}, "top": {"eV_against_the_top_on_the_structures_mesh": 0.0, "parting_Si1–H4_Å": 1.53, "bonded": "no bond to the slab"}, "after": {"eV_against_the_top_on_the_structures_mesh": -0.5, "parting_Si1–H4_Å": 2.51, "bonded": "Si to 1 Mo and 2 Si; H to 1 Mo and 1 Si"}}, "at_the_top": {"bonds_to_the_slab_Å": "none, and the nearest contact is 2.22 Å", "own_bonds_Å": {"Si1–H2": 1.48, "Si1–H3": 1.5, "Si1–H4": 1.53, "Si1–Si5": 2.35, "Si5–H6": 1.5, "Si5–H7": 1.49, "Si5–H8": 1.5}, "bader_charge_e": -0.05, "bader_charges_e": {"Si1": 1.9, "H2": -0.65, "H3": -0.64, "H4": -0.64, "Si5": 1.9, "H6": -0.64, "H7": -0.64, "H8": -0.65}, "work_function_eV": {"the_layer_alone": 3.76, "with_it": 3.72}, "wavenumbers_cm-1": "109i 78 101 117 172 213 387 399 441 494 563 634 744 828 854 912 921 928 1815 2086 2122 2145 2163 2209", "to_the_nearest_spectators_Å": ["Si1–H(l) 2.93", "Si5–H(l) 3.02", "Si1–C(l) 3.23"], "structure_Å": "Si1 0.00 0.00 1.91; H2 -1.30 0.17 1.23; H3 0.15 1.19 2.82; H4 1.19 -0.06 0.96; Si5 0.17 -1.92 3.26; H6 -1.11 -2.14 4.01; H7 0.49 -3.15 2.48; H8 1.25 -1.70 4.28; H(l) -2.62 -0.04 3.21; H(l) 2.86 -3.26 3.05; C(l) 3.03 0.68 2.80"}}, "notes": ["The two faces' tops are bound in unlike ways, so their difference includes a change of path.", "In RPBE the reactant lies above the free molecule at this structure, so barriers and rates from that state mean little there."], "run_times": ["a search for a fragment's layers with the learned potential PET-MAD (165 atoms): 3,953 s on 16 vCPUs (AMD EPYC).", "anneals by molecular dynamics, and relaxations with a learned potential, and not DFT (129 atoms): 100 s on one shared H100.", "relaxations with a learned potential, and not DFT (129 atoms): 2 s on one shared H100.", "rev-vdW-DF2 relaxation of a slab in our DFT code, 5 runs (129 atoms): 160 to 466 s each on 16 vCPUs (AMD EPYC, Intel Xeon).", "rev-vdW-DF2 single point on a slab in our DFT code, with a search for lower electronic states, 4 runs (129 to 137 atoms): 21 to 485 s each on 16 vCPUs (AMD EPYC, Intel Xeon).", "a search for a fragment's poses with the learned potential PET-MAD (92 atoms): 175 s on 16 vCPUs (AMD EPYC).", "a search for a step's saddles with the learned potential PET-MAD, 2 runs (92 to 137 atoms): 1,143 to 3,021 s each on 16 vCPUs (AMD EPYC).", "a search for a fragment's poses among spectators with the learned potential PET-MAD (137 atoms): 919 s on 16 vCPUs (Intel Xeon).", "rev-vdW-DF2 search for a saddle and its ends in our DFT code, with the learned potential PET-MAD choosing the steps (137 atoms): 2,787 s on 16 vCPUs (Intel Xeon).", "r²SCAN+rVV10 single point on a slab in our DFT code, with a search for lower electronic states, 2 runs (129 to 137 atoms): 206 to 225 s each on 16 vCPUs (AMD EPYC, Intel Xeon).", "optB88-vdW single point on a slab in our DFT code, with a search for lower electronic states, 2 runs (129 to 137 atoms): 72 to 85 s each on 16 vCPUs (AMD EPYC, Intel Xeon).", "RPBE single point on a slab in our DFT code, with a search for lower electronic states, 2 runs (129 to 137 atoms): 33 to 71 s each on 16 vCPUs (AMD EPYC, Intel Xeon).", "rev-vdW-DF2 force constants of an adsorbate by finite differences in our DFT code, 2 runs (137 atoms): 454 to 1,337 s each on 16 vCPUs (AMD EPYC, Intel Xeon)."]}